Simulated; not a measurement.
{"formula": "TiFeIrIn", "space_group": "F-43m", "property": "surface energy and work function", "of": {"face": "(1 1 1)", "terminations": ["Fe, with In at 0.90 Å beneath it as cut", "Ti, with Ir at 0.90 Å beneath it as cut"]}, "method": {"name": "r²SCAN on a slab", "program": "dft", "known_error": "In our r²SCAN tests on four faces of Fe and Ni, work functions were 0.25 to 1.0 eV too low, and Fe's mean surface energy matched measurement; other magnets' are untested."}, "notes": ["The slab was started in the crystal's magnetic order, and no other was tried at the face.", "The surface stress is rough: in our test on one face of a metal, it went from 0.8 to 1.9 N/m with the mesh and the thickness.", "The moments are sizes, for each element's outermost atoms, however deep those lie. Each is within a sphere whose radius is about 0.4 of its atom's shortest bond, so a change in that bond at the face changes the value by that alone.", "The cut breaks 17.7 Fe–Ir (3.11 to 3.14 Å), 17.7 Ti–Fe (2.71 Å), 17.7 Ti–In (3.11 to 3.14 Å), 5.9 Fe–In (2.71 Å), 5.9 Ir–In (2.71 Å) and 5.9 Ti–Ir (2.71 Å) bonds per nm², for the two new faces together.", "The slab's two sides differ, so its energy and stress are their means, and any pair of numbers is in the order of the terminations.", "The slab is bare and stoichiometric. A learned potential (PET-OMat) chose its cut and starting positions, from which r²SCAN relaxed it, with its middle held. A reconstruction may have been missed, and no other thickness was tried.", "The values leave out spin–orbit coupling.", "The remaining notes are on the crystal's structure and ground state.", "r²SCAN puts the magnetic metals Cr, Fe and Co too low in energy beside many of their compounds, so one that has been made can seem unstable, most of all where that element is among its competing phases.", "r²SCAN can give a metal moments that are too large, or that the real one lacks, and can choose the wrong order."], "caution": "The crystal's structure or ground state is in some doubt; see the notes after the results.", "structure": {"cell": {"a": 6.259}, "sites": [["Ti", "4a", 0, 0, 0], ["Fe", "4c", 0.25, 0.25, 0.25], ["Ir", "4d", 0.75, 0.75, 0.75], ["In", "4b", 0.5, 0.5, 0.5]], "relaxed_in": "r²SCAN", "starting_structure": "a calculated one from the Open Quantum Materials Database", "slab": {"atoms": 48, "thickness_A": 10.8, "surface_cell": {"a": 7.64, "b": 8.88, "gamma": 90.0}}}, "values": {"mean_surface_energy_J_per_m2": 1.79, "work_function_eV": [3.74, 3.52], "mean_tensile_surface_stress_averaged_over_directions_N_per_m": -0.8, "outer_atoms_move_out_from_slab_middle_A": [{"Fe": -0.34}, {"Ti": -0.28}], "moment_within_spheres_of_topmost_atoms_μB": [{"Fe": 2.87}, {"Fe": 2.33}], "their_moment_within_spheres_in_the_crystal_μB": [{"Fe": 2.57}, {"Fe": 2.57}]}, "ground_state": {"method": "r²SCAN", "program": "dft", "energy_above_hull_meV_per_atom": 132, "magnetic_order": "antiferromagnetic"}, "notes_on_the_results": {"notes": ["Another cut of this face gives 1.76 J/m², as the mean of its two sides.", "The remaining notes are on the crystal's structure and ground state.", "In its magnetic order, a distortion strains the crystal by up to 0.7%, which is averaged out in the structure that is given."]}, "run_times": {"this_property": ["The learned potential PET-OMat, first guess at the structure, which DFT may not use (16 atoms): 8 s on 4 vCPUs (AMD EPYC).", "The learned potential PET-OMat, screening and relaxations of candidate slabs, 3 runs (at most 96 atoms): from 74 s (1 face) to 2.4 min (7 faces) on 16 vCPUs (AMD EPYC), summing to 5.5 min.", "r²SCAN relaxation in a fixed cell, 4 runs (spin-polarised, cell with vacuum): from 5.8 min (48 atoms, 25 k-points, 6 steps) to 23 min (48 atoms, 25 k-points, 10 steps) on 16 vCPUs (Intel Xeon), summing to 56 min.", "r²SCAN single point, 7 runs (spin-polarised): from 4.3 min (48 atoms, 64 k-points, cell with vacuum) to 15 min (64 atoms, 45 k-points, cell with vacuum) on 16 vCPUs (Intel Xeon), summing to 61 min.", "Together these used 33 vCPU-hours.", "These runs were for 4 cuts of its faces together."]}}